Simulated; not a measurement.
{"formula": "Mg2AgAu", "space_group": "P4/mmm", "property": "plasma frequency and Fermi velocity", "method": {"name": "r²SCAN", "program": "The DFT code and BoltzTraP2 26.3.1", "known_error": "In our tests on 28 metals, its plasma frequencies missed the measured ones by 13% in the median and were mostly too high, most of all in the magnets Fe and FeSn, at 1.7 and 2.6 times the measured."}, "notes": ["BoltzTraP2 interpolated the bands from 256 irreducible k-points. The sums over the Fermi surface are at 300 K, without spin–orbit coupling. The plasma frequency is Drude's, unscreened. All electrons are taken to have one mean free path λ, which isn't calculated. Correlations that make electrons heavier are left out."], "structure": {"cell": {"a": 3.312, "c": 6.477}, "sites": [["Mg", "2g", 0, 0, 0.2571], ["Ag", "1c", 0.5, 0.5, 0], ["Au", "1d", 0.5, 0.5, 0.5]], "relaxed_in": "r²SCAN", "starting_structure": "a calculated one from the Open Quantum Materials Database"}, "values": {"plasma_frequency_eV": 8.23, "rms_fermi_velocity_1e5_m_per_s": 13.1, "resistivity_times_mean_free_path_1e-16_ohm_m2": 9.77, "lowest_plasma_frequency_eV": 8.12, "highest_plasma_frequency_eV": 8.28, "resistivity_times_mean_free_path_along_best_axis_1e-16_ohm_m2": 9.6, "resistivity_times_mean_free_path_along_worst_axis_1e-16_ohm_m2": 10.1}, "ground_state": {"method": "r²SCAN", "program": "dft", "energy_above_hull_meV_per_atom": 17, "magnetic_order": "none"}, "notes_on_the_results": {"notes": ["The plasma frequency is 8.28 eV in the ab plane and 8.12 along c, with a root mean square of 8.23. On their own k-mesh, these sums have 0.27 states per eV and atom at the Fermi level.", "The resistivity times λ is 9.60 × 10⁻¹⁶ Ω m² in the ab plane and 10.1 along c, with a harmonic mean of 9.77.", "The remaining notes are on the crystal's structure and ground state.", "The crystal lies 17 meV per atom above another structure of this formula, one from the Materials Project in space group Fm-3m."]}, "run_times": {"this_property": ["r²SCAN single point with band energies, 3 runs (4 atoms, 576 k-points): from 12 s (bands at 108 k-points) to 23 s (bands at 320 k-points) on 4 vCPUs (Intel Xeon), summing to 52 s.", "BoltzTraP2, band interpolation and Boltzmann transport, 2 runs (4 atoms, 5 bands): 24 s (108 irreducible k-points) and 25 s (256 irreducible k-points) on 4 vCPUs (AMD EPYC).", "Together these used 6.7 vCPU-minutes."]}}